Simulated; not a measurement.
{"formula": "MgPu2O8", "space_group": "C2/m", "property": "band gap", "method": {"name": "HSE06, without phonons or spin–orbit coupling", "program": "dft", "known_error": "We have no test on such magnets, and in our tests on four magnetic dioxides of actinides HSE06 missed the measured gap by 0.3 eV on average."}, "notes": ["Whether the gap is direct is judged in the zone of the magnetic cell, which is twice as large as the crystal's primitive cell and folds its bands.", "Spin–orbit coupling, which is left out, splits a partly filled f shell, and may change this gap markedly.", "The remaining notes are on the crystal's structure and ground state.", "A partly filled 5f shell has several states in r²SCAN, and a calculation can end in one that is up to 0.1 eV per atom above the lowest, with another gap and another ranking of the magnetic orders.", "r²SCAN puts the filled 5f levels of plutonium too high and the empty ones too low, so the real gap may be much wider than r²SCAN's, as it was by 1.5 to 2 eV in our tests of three dioxides.", "r²SCAN can choose the wrong magnetic order, or give one to a crystal that really has none."], "caution": "The crystal's structure or ground state is in some doubt; see the notes after the results.", "values": {"band_gap_eV": 3.07, "gap_type": "indirect", "least_direct_gap_eV": 3.16, "band_gap_with_spin_orbit_eV": null}, "structure": {"cell": {"a": 9.124, "b": 6.538, "c": 4.799, "beta": 99.13}, "sites": [["Mg", "2a", 0, 0, 0], ["Pu", "4i", 0.3534, 0, 0.7332], ["O", "4i", 0.1525, 0, 0.7403], ["O", "4i", 0.4332, 0, 0.2302], ["O", "8j", 0.1396, 0.2197, 0.2453]], "relaxed_in": "r²SCAN", "starting_structure": "a calculated one from the Alexandria database"}, "ground_state": {"method": "r²SCAN", "program": "dft", "energy_above_hull_meV_per_atom": 129, "band_gap_eV": 1.77, "band_gap_with_spin_orbit_eV": 1.18, "magnetic_order": "antiferromagnetic"}, "notes_on_the_results": {"notes": ["HSE06 with spin–orbit coupling isn't set up here for magnets. The change that the coupling makes in r²SCAN would leave a gap of 2.47 eV, but what it does to this partly filled shell there needn't hold in HSE06.", "The remaining notes are on the crystal's structure and ground state.", "The ground state's moments on plutonium are the spins alone, without the orbital moments that spin–orbit coupling brings. The real moments on plutonium, and their order, may be quite different, or they may vanish."]}, "run_times": {"this_property": ["HSE06 single point with band energies, 2 runs (22 atoms, 30 k-points, bands at 8 k-points, spin-polarised): 11 min each on 16 vCPUs (Intel Xeon).", "PBEsol+U single point, 2 runs (22 atoms, 12 k-points, spin-polarised): 31 s each on 4 vCPUs (Intel Xeon).", "PBEsol+U search for the lowest filling of the orbitals (22 atoms, 12 k-points, spin-polarised, light settings): 43 s on 4 vCPUs (Intel Xeon).", "Together these used 6.0 vCPU-hours."]}}